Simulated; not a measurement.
{"formula": "K3B6O10Br", "space_group": "R3m", "property": "electronic permittivity and Born charges", "method": {"name": "HSE06 perturbation theory, with the ions held, on the structure from r²SCAN", "program": "dft", "known_error": "In our tests of HSE06 on 19 crystals without moments, the electronic permittivity was typically 2% from the measured one, and at worst 35% too low."}, "notes": ["The indices and the reflectance, at normal incidence, hold well below the gap and above the vibrations, and the polarisability is by Clausius and Mossotti's relation. A single permittivity is a mean over directions, and the single index and the reflectance follow from the mean electronic permittivity. The principal indices are listed lowest first, and the birefringence is their spread.", "Tensors have x along a and y in the plane of a and b, and a Born tensor is that of the atom at its site's listed position, with a row for each direction of the field. An element's sites are numbered in the structure's order.", "The structure's stability wasn't tested in HSE06.", "The remaining notes are on the crystal's structure and ground state.", "The gap in r²SCAN is typically 20 to 30% too narrow, by our tests."], "structure": {"cell": {"a": 10.114, "c": 8.859}, "sites": [["K", "9b", 0.1527, 0.8473, 0], ["B", "9b", 0.1501, 0.8499, 0.5538], ["B", "9b", 0.2461, 0.7539, 0.3359], ["O", "3a", 0, 0, 0.6624], ["O", "9b", 0.2222, 0.7778, 0.4928], ["O", "18c", 0.1002, 0.4328, 0.2572], ["Br", "3a", 0, 0, 0.2205]], "relaxed_in": "r²SCAN", "starting_structure": "a measured one from the Crystallography Open Database"}, "values": {"electronic_permittivity": 2.45, "refractive_index": 1.56, "principal_refractive_indices": [1.533, 1.58, 1.58], "birefringence": 0.048, "reflectance_below_the_gap": 0.048, "electronic_polarisability_Å3_per_formula_unit": 20.3, "electronic_permittivity_tensor": [[2.5, 0, 0], [0, 2.5, 0], [0, 0, 2.35]], "born_charges_e": [{"site": "K", "mean": 1.18, "tensor": [[1.2, -0.01, 0.06], [-0.01, 1.19, -0.03], [0.04, -0.02, 1.14]]}, {"site": "B1", "mean": 2.14, "tensor": [[2.6, -0.02, -0.72], [-0.02, 2.58, 0.42], [-0.88, 0.51, 1.25]]}, {"site": "B2", "mean": 2.52, "tensor": [[2.45, 0.04, -0.52], [0.04, 2.49, 0.3], [-0.14, 0.08, 2.6]]}, {"site": "O1", "mean": -1.69, "tensor": [[-2.09, 0, 0], [0, -2.09, 0], [0, 0, -0.9]]}, {"site": "O2", "mean": -1.71, "tensor": [[-1.82, 0.4, 0.8], [0.4, -1.36, -0.46], [0.76, -0.44, -1.97]]}, {"site": "O3", "mean": -1.6, "tensor": [[-2.22, 0.13, -0.55], [0.19, -1.38, 0.07], [-0.59, -0.02, -1.2]]}, {"site": "Br", "mean": -1.07, "tensor": [[-1.13, 0, 0], [0, -1.13, 0], [0, 0, -0.97]]}]}, "measured": ["Measured: size of the birefringence 0.046 (single crystal, at 1064 nm)."], "ground_state": {"method": "r²SCAN", "program": "dft", "energy_above_hull_meV_per_atom": 0, "magnetic_order": "none"}, "run_times": {"this_property": ["HSE06 single point (20 atoms, 3×3×3 k-mesh): 20 s on 16 vCPUs (AMD EPYC).", "HSE06 DFPT permittivity and Born charges with their ground state (20 atoms, 3×3×3 k-mesh, further k-points of its own for the field's response): 55 s on 16 vCPUs (AMD EPYC).", "Together these used 20 vCPU-minutes."]}}